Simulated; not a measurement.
{"formula": "SrCoRhO6", "space_group": "P1", "property": "relaxed structure and formation energy", "method": {"name": "r²SCAN+U (U = 2.3 eV on Co)", "program": "dft", "known_error": "On oxides and halides with a U in our tests, it missed measured formation enthalpies by 0.03 eV per atom and volumes by 1% on average. Its competing phases and elements may have used any of our builds. Put on one zero, their energies agreed within 0.13 meV per atom in nine of ten, but about one magnetic run in fifty ended in another state."}, "notes": ["A learned potential took the relaxation's first steps, and DFT finished it. No distortion of lower symmetry was looked for, except any that an order of spins or orbitals brings, so the crystal may be unstable against one.", "The hull is built from a list of measured and predicted phases of these elements, in the same method. Most of those were relaxed by a learned potential and then loosely by DFT, which in a few left the potential's cell as it was.", "The energies of the metals with a U, and of O₂, F₂ and Cl₂, each have a shift that is fitted to measured formation enthalpies.", "A label such as O1 counts that element's sites, in the structure's order.", "The crystal's structure is within 0.1 Å of space group P312.", "The formation energy is relative to fcc Sr (ferromagnetic in r²SCAN, unlike the real metal; the moments lower that metal by about 8 meV per Sr atom), Co's fitted energy, fcc Rh and O₂'s fitted energy.", "Our list of phases has no other structure of this formula, so none was compared.", "Its gap is called direct or indirect in the zone of the magnetic cell, which is twice as large as the crystal's primitive cell and folds its bands.", "The calculation leaves out spin–orbit coupling, which is strong on Rh, and can change or remove the moments, and with them the order and any gap.", "r²SCAN+U can choose the wrong magnetic order, or give one to a crystal that really has none.", "With a U, an order of the d orbitals can distort a crystal far more than it really does."], "caution": "Some of these results are doubtful; see the notes after them.", "structure": {"cell": {"a": 4.968, "b": 5, "c": 5.41, "alpha": 89.95, "beta": 89.7, "gamma": 60.62}, "sites": [["Sr", "1a", 0, 0, 0], ["Co", "1a", 0.3296, 0.3277, 0.5007], ["Rh", "1a", 0.6657, 0.668, 0.5013], ["O", "1a", 0.0058, 0.6203, 0.3051], ["O", "1a", 0.0125, 0.3715, 0.6956], ["O", "1a", 0.3682, 0.0161, 0.3084], ["O", "1a", 0.3686, 0.6195, 0.6917], ["O", "1a", 0.6184, 0.0045, 0.6989], ["O", "1a", 0.6242, 0.3675, 0.3116]], "relaxed_in": "r²SCAN+U (U = 2.3 eV on Co)", "before_relaxation": {"source": "a calculated one from the Alexandria database", "space_group": "P312", "cell": {"a": 5.084, "c": 5.418}, "sites": [["Sr", "1a", 0, 0, 0], ["Co", "1d", "1/3", "2/3", 0.5], ["Rh", "1f", "2/3", "1/3", 0.5], ["O", "6l", 0.013, 0.3833, 0.695]]}}, "values": {"formation_energy_eV_per_atom": -1.355, "energy_above_hull_meV_per_atom": 84, "band_gap_eV": 0.61, "gap_is_direct": true, "least_direct_gap_eV": 0.61, "density_g_per_cm3": 4.9, "volume_Å3_per_atom": 13.01, "magnetic_order": "antiferromagnetic", "kind_of_order_is_decided_in_this_method": true, "net_moment_μB_per_formula_unit": 0.0, "dimensions_of_bonding": 3, "is_polar": false, "nearest_neighbours_Å": {"Co–O": 1.8, "Rh–O": 1.9, "Sr–O": 2.5}, "neighbours": {"Sr": "6 O (3 at 2.50 and 3 at 2.51 Å) [SrO₆ octahedron, angles 80 to 101°]", "Co": "6 O at 1.80 to 1.89 Å [CoO₆ octahedron, angles 80 to 99°]", "Rh": "6 O at 1.90 to 1.95 Å [RhO₆ octahedron, angles 78 to 98°]", "O1, O2, O3, O4, O5 and O6": "1 Co at 1.80 to 1.89 Å, 1 Rh at 1.90 to 1.95 Å (Co–O–Rh 99 to 101°) and 1 Sr at 2.50 to 2.51 Å"}, "shortest_distances_of_other_pairs_Å": {"Co–Rh": 2.87, "Sr–Co": 3.9, "Sr–Rh": 3.94}, "lowest_mixture_of_other_formulas": [{"formula": "SrCo3O6", "space_group": "C2", "share_of_atoms": 0.37, "formation_energy_eV_per_atom": -1.619, "structure_is_by_analogy": true}, {"formula": "RhO2", "space_group": "P4_2/mnm", "share_of_atoms": 0.333, "formation_energy_eV_per_atom": -1.055, "structure_is_from": "the Materials Project"}, {"formula": "SrO2", "space_group": "C2/c", "share_of_atoms": 0.222, "formation_energy_eV_per_atom": -2.196, "structure_is_from": "OQMD"}, {"formula": "O2", "share_of_atoms": 0.074}], "energy_above_that_mixture_meV_per_atom": 84}, "notes_on_the_results": {"notes": ["The crystal's relaxation began in space group P312 with 9 atoms in the primitive cell, and didn't keep that symmetry.", "Through its 6 O, Sr shares corners with 6 Co and 6 Rh. Through its 6 O, Co shares edges with 3 Rh, and corners with 6 Sr. Through its 6 O, Rh shares edges with 3 Co, and corners with 6 Sr.", "The SrO₂ in the mixture lies 9 meV per atom below a measured form, which is in space group I4/mmm (COD 1010114).", "Occupations of the d shells' natural orbitals, out of 1 for each spin, with U = 2.3 eV on Co: Co, majority 0.99 × 3, 0.51, 0.49 and minority 0.97, 0.95, 0.49, 0.38, 0.31.", "The electrons with a U may settle in several states, and this is the lowest that a search found in this cell. The orbitals with a U have less symmetry than the starting structure, and the atoms were free to follow.", "The crystal has moments on Rh, which has no U, and in our tests on such compounds the gap in r²SCAN+U was typically a third of HSE06's."]}, "run_times": {"relaxation_and_ground_state": ["The learned potential PET-OMat, first guess at the structure, which DFT may not use (9 atoms): 8 s on 4 vCPUs (Intel Xeon).", "r²SCAN+U single point (9 atoms, 96 k-points, spin-polarised): 27 s on 4 vCPUs (AMD EPYC).", "r²SCAN+U search for the lowest filling of the orbitals, 4 runs (spin-polarised, light settings): from 38 s (18 atoms, 12 k-points) to 3.2 min (9 atoms, 3×3×3 k-mesh) on 4 vCPUs (AMD EPYC), summing to 7.3 min.", "r²SCAN+U single point, 28 runs: from 6 s (9 atoms, 144 k-points, light settings) to 41 s (9 atoms, 192 k-points, spin-polarised, light settings) on 4 vCPUs (AMD EPYC), summing to 9.3 min.", "r²SCAN+U single point, 17 runs (spin-polarised): from 13 s (9 atoms, 300 k-points) to 36 s (18 atoms, 150 k-points) on 16 vCPUs (AMD EPYC), summing to 5.2 min.", "r²SCAN+U relaxation, 8 runs: from 15 s (9 atoms, 300 k-points, 5 steps) to 58 s (9 atoms, 300 k-points, spin-polarised, 15 steps) on 16 vCPUs (AMD EPYC), summing to 4.3 min.", "r²SCAN+U single point with band energies, 3 runs (18 atoms, 150 k-points, spin-polarised): from 37 s (bands at 15 k-points) to 1.9 min (bands at 347 k-points) on 16 vCPUs (AMD EPYC), summing to 3.4 min.", "Together these used 4.6 vCPU-hours."]}}